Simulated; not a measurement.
{"film": "amorphous In–Ga–Zn oxide (In:Ga:Zn = 2:1:2)", "defect": "an oxygen vacancy", "method": "Plane-wave PAW DFT in VASP 6.6.1, with the potentials In_d, Ga_d_GW, Zn, O and H, at 450 eV, in a periodic amorphous cell of about 72 metal atoms, made self-consistent at the one k-point (¼, ¼, ¼). Each run begins with a rough one in PBEsol, which in a charged cell gives a BRMIX warning, as it starts from neutral atoms. Every run is a single point at a structure that r²SCAN relaxed in our DFT code, in a cell that a learned potential had quenched. A defect's structure is a minimum from a search about one site. It needn't be the lowest there, nor its charge the stable one. The cell has one defect for about 100 O, and a uniform background cancels any charge. Its O are matched to the perfect film's by the least movement, which also names any vacant site, and a distance from the defect is from the nearest of that site and its H. r²SCAN and LAK are meta-GGAs, and HSE06 is a screened hybrid. A shift is a core electron's binding energy, as XPS sees it, less its element's mean in the perfect cell. An initial-state shift has no hole, and is that of the depth of r²SCAN's 1s level, for the metals too. A shift with the hole comes from the cost in total energy of taking an electron from one atom's O 1s, In 3d, Ga 2p or Zn 2p shell and out of the cell, while the valence electrons relax, without spin, and the atoms and the other core electrons are held. That cost less the 1s level's depth is set against its mean over eight O, or two atoms of that metal, drawn at random from the perfect cell, and the difference is added to the initial-state shift. A defect's cell is aligned with the perfect one on the levels of the half of the atoms that lie furthest from the defect. The atoms described are any hydroxyl's O, the nearest metal to any H on metal and, where electrons are trapped, the nearby metal or pair of metals whose spheres gain most s electrons in r²SCAN. Beside an H, those must also match the metals that hold the electrons in our DFT code. If that leaves no O or no metal, the most changed one is added, which is that within 4 Å whose 1s level the defect moves most, up or down. In, Ga and Zn count as bonded to O within 2.65, 2.35 and 2.5 Å, and to H within 2.45, 2.2 and 2.25, and H to O within 1.3.", "film's_making": "The film is modelled by 7 cubic, periodic and stoichiometric cells of 161 atoms, with no surface and no hydrogen of their own. A learned potential cooled each from a melt, at 10 K/ps from 1,900 to 700 K, at no pressure. 1 more of this film's cells was dropped for beginning to crystallise. r²SCAN relaxed the cells to zero pressure, though a cube keeps a shear stress of about 1 GPa, and aged them: it put a vacancy (neutral, and +2) or a proton at each O, or a hydride beside each metal atom, relaxed, undid that and relaxed again, and kept any form that was over 0.04 eV lower with no O–O or metal–metal bond. A wider search can still find lower ones. A sputtered or ALD film isn't made so, and its structure may differ.", "known_errors": "An initial-state shift can have the wrong sign beside a defect: in our first 450 or so defects, r²SCAN's hole added 0.4 to 1.0 eV at a hydroxyl, and took 0.3 to 1.0 eV from a metal with trapped electrons, 0.2 ± 0.1 from a hydride's metal and 0.1 ± 0.2 from an O beside a vacancy. Beside a charged defect that was alone, with no free carriers, the shifts would be roughly 0.2 eV higher for each positive charge and lower for each negative one, which can be 100% of them, and that isn't added. The few drawn atoms leave the zero of the shifts with a hole unsure by about 0.04 eV, or 8% of a shift of 0.5 eV. In five defects' cells, a cutoff of 600 eV or four k-points moved r²SCAN's shifts by at most 0.01 eV, or 2% of their mean size. Between gases, such shifts were within about 5% of those of PySCF with all electrons, though each metal had only two or three gases. No larger cell was tried, and no second code has repeated a film.", "lab_check": "Against hydroxyls' measured O 1s shifts in eight crystalline hydroxides and oxyhydroxides, r²SCAN's were 14% (0.16 eV) off on average, mostly too small, which passes our bar of 25%. LAK's and HSE06's were 12% off. In amorphous InGaZnO₄, ZnGa₂O₄ and ZnAl₂O₄, seven separations of O 1s from a metal's line, less the same in that metal's own oxide, were 92% (0.23 eV) off in r²SCAN, which misses that bar, though the sources themselves scatter by 0.1 to 0.3 eV. The shifts of metal–metal bonds in GaSe and InSe had the right sign and were 33% too small, but are too few for a test. No shift at a vacancy or a hydride was checked.", "series": "XPS shifts: oxygen vacancies in amorphous In–Ga–Zn oxide (In:Ga:Zn = 2:1:2)", "cell": {"name": "cell 1, site 77", "atoms_with_no_defect": "In28 Ga14 Zn28 O91", "side_Å": 12.74, "film's_density_g/cm³": 6.03}, "charge": "+2", "metals_about_the_vacant_site_in_the_perfect_film": "In3", "atoms_within_4_Å_of_the_defect_or_described_below,_by_their_numbers_in_this_cell,_xyz_in_Å": "the vacant site: 0.00 0.00 0.00; O 151: 1.92 -1.25 -0.92; O 85: -1.34 -1.10 -1.77; In 13: 0.19 -2.38 -0.86; In 7: -1.59 1.22 1.55; In 18: 2.47 0.57 -0.14; O 149: 1.96 0.64 2.05; O 89: 1.65 2.45 -0.49; O 143: -1.01 -0.46 2.88; O 70: -3.05 0.22 0.60; In 3: -1.41 0.77 -2.84; O 150: -1.27 -3.05 0.39; O 82: 0.67 0.89 -3.20; Zn 61: -3.15 -0.86 -1.00; O 152: -1.23 2.70 -2.00; Ga 35: 0.51 3.21 -1.74; In 26: 1.95 -0.75 -3.12; O 97: -0.53 2.25 2.99; Zn 46: 1.45 2.51 2.50; In 14: 0.96 -0.48 3.70", "about_this_form": ["The film doesn't go back once this defect is undone, so its changes include a lasting rearrangement."], "atoms": [{"line": "O 1s of atom 70", "is": "the most changed O within 4 Å", "neighbours_(and_how_many_O_each_metal_has)": "Zn at 1.92 Å (4 O), Zn at 1.94 Å (4 O), In at 2.01 Å (4 O)", "from_the_defect_Å": 3.12, "in_the_perfect_film": "Zn at 1.89 Å (4 O), Zn at 1.94 Å (4 O), In at 2.08 Å (5 O)", "moved_from_there_Å": 0.17, "initial-state_shift_in_r²SCAN_eV": 0.2, "of_which_the_change_from_the_perfect_film_eV": 0.34, "shift_with_the_hole_eV": {"r²SCAN": 0.05, "LAK": 0.04, "HSE06": 0.07}}, {"line": "In 3d of atom 7", "is": "the most changed metal within 4 Å", "neighbours": "O at 2.01, 2.06, 2.16 and 2.22 Å; nearest metal Zn at 3.02 Å", "from_the_defect_Å": 2.54, "in_the_perfect_film": "O at 2.07, 2.08, 2.12, 2.28 and 2.32 Å; nearest metal Zn at 3.18 Å", "moved_from_there_Å": 0.47, "initial-state_shift_in_r²SCAN_eV": 0.93, "of_which_the_change_from_the_perfect_film_eV": 0.87, "shift_with_the_hole_eV": {"r²SCAN": 0.71, "LAK": 0.71, "HSE06": 0.88}}], "other_atoms_within_4_Å": {"columns": "the atom (and its neighbours), its distance from the defect in Å, its initial-state shift in r²SCAN, and the change in that from the perfect film, in eV", "rows": ["O 151 (In4) 2.47 0.43 0.25", "O 85 (In2Zn2) 2.48 0.05 -0.07", "In 13 (5 O, was 6 O) 2.54 0.14 -0.10", "In 18 (5 O) 2.54 0.35 0.31", "O 149 (In2Zn2) 2.91 0.49 0.01", "O 89 (In2Ga, was In2GaZn) 2.99 0.38 0.00", "O 143 (In3Zn) 3.09 0.39 0.27", "In 3 (5 O) 3.26 0.01 0.03", "O 150 (In2Ga) 3.33 -0.03 0.08", "O 82 (In2Zn) 3.39 -0.62 -0.03", "Zn 61 (4 O) 3.42 -0.07 -0.16", "O 152 (InGaZn) 3.58 0.36 -0.05", "Ga 35 (4 O) 3.68 0.09 -0.04", "In 26 (6 O) 3.76 -0.18 0.00", "O 97 (In2Zn2) 3.78 -0.10 0.25", "Zn 46 (4 O) 3.83 -0.20 -0.06", "In 14 (5 O) 3.85 0.41 0.11"]}, "initial-state_shifts_in_r²SCAN_of_the_cell's_90_O": {"mean_change_from_the_perfect_film_of_the_10_within_4_Å_eV": 0.1, "greatest_eV": {"here": 0.81, "at_the_same_sites_in_the_perfect_film": 1.14}, "number_over_+0.8_eV": {"here": 1, "at_the_same_sites_in_the_perfect_film": 1}}, "rough_addition_to_the_shifts_beside_the_defect_if_it_were_alone,_with_no_background_or_free_carriers,_as_a_point_charge_in_the_film's_calculated_static_permittivity_eV": 0.4, "mean_seconds_for_one_hole_on_16_vCPUs,_with_the_last_two_starting_from_r²SCAN's_orbitals": {"the start in PBEsol": 496, "r²SCAN": 616, "LAK": 750, "HSE06": 2943}, "run_times": ["r²SCAN ground state, with core levels and field gradients, in VASP, 2 runs (160 to 161 atoms): 505 to 555 s each on 16 vCPUs (Intel Xeon).", "single points with a core hole in r²SCAN, then LAK, then HSE06, in VASP, 2 runs (160 atoms): 4,552 to 5,060 s each on 16 vCPUs (AMD EPYC).", "LAK ground state, with core levels and field gradients, in VASP (160 atoms): 1,001 s on 16 vCPUs (AMD EPYC).", "HSE06 ground state, with core levels and field gradients, in VASP (160 atoms): 2,733 s on 16 vCPUs (Intel Xeon)."]}